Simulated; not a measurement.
{"formula": "Ni2Rh", "space_group": "P2_1/m", "property": "magnetic ground state among collinear orders", "method": {"name": "r²SCAN", "program": "dft", "known_error": "On metals of V to Ni other than oxides and halides in our tests, it told rightly whether a magnet has a net moment or is an antiferromagnet in 82 of 96, made strong magnets' net moments 14% too large on average, and gave moments to 13 of 22 that have no magnetic order. Its competing phases and elements may have used any of our builds. Put on one zero, their energies agreed within 0.13 meV per atom in nine of ten, but about one magnetic run in fifty ended in another state."}, "notes": ["The moments are spins alone, and a site's is that within a sphere whose radius is about 0.4 of its atom's shortest bond.", "A label such as Ni1 counts that element's sites, in the structure's order.", "Moments that are too large can reverse the polarisation's sign, as they do in iron.", "In our tests r²SCAN made most magnetic metals' net moments too large, a few by over half. A weak moment can be several times too large, and even a large one may not be real."], "caution": "Some of these results are doubtful; see the notes after them.", "values": {"magnetic_order": "ferromagnetic", "kind_of_order_is_decided_in_this_method": true, "net_moment_μB_per_formula_unit": 2.43, "magnetisation_T": 0.8, "site_moments_μB": {"Ni1": 0.92, "Ni2": 0.95, "Rh": 0.74}, "spin_polarisation_at_fermi_level_percent": -51, "list_of_orders": [{"order": "parallel spins", "energy_meV_per_magnetic_atom": 0}, {"order": "spins opposed in none of the Ni2–Ni2 pairs at 2.49 Å, none of the Ni2–Rh pairs at 2.51 Å, all of the Ni1–Ni1 pairs at 2.56 Å and all of the Ni1–Rh pairs at 2.59 Å (0.5 μB on Rh)", "energy_meV_per_magnetic_atom": 30}, {"order": "spins opposed in none of the Ni2–Ni2 pairs at 2.49 Å, all of the Ni2–Rh pairs at 2.51 Å, none of the Ni1–Ni1 pairs at 2.56 Å and none of the Ni1–Rh pairs at 2.59 Å (0.2 μB on Rh)", "energy_meV_per_magnetic_atom": 43}, {"order": "spins opposed in all of the Ni2–Ni2 pairs at 2.49 Å, none of the Ni2–Rh pairs at 2.51 Å, none of the Ni1–Ni1 pairs at 2.56 Å and none of the Ni1–Rh pairs at 2.59 Å (0.6 to 0.9 μB on Ni and 0.5 μB on Rh)", "energy_meV_per_magnetic_atom": 55}]}, "structure": {"cell": {"a": 4.395, "b": 2.591, "c": 6.245, "beta": 90.49}, "sites": [["Ni", "2e", 0.0833, 0.25, 0.1677], ["Ni", "2e", 0.7585, 0.25, 0.5064], ["Rh", "2e", 0.4111, 0.25, 0.8245]], "relaxed_in": "r²SCAN", "starting_structure": "a calculated one from the Alexandria database"}, "ground_state": {"method": "r²SCAN", "program": "dft", "energy_above_hull_meV_per_atom": 24}, "notes_on_the_results": {"notes": ["By their coarse meshes of k-points, the list's energies can be several meV off.", "The polarisation is averaged over about 0.1 eV, and is negative since it favours the minority spin.", "Another structure of this formula, one from Alexandria in space group C2/c, lies 21 meV per atom below the crystal.", "This is the lowest state found from 33 collinear starts. The list's distances and energies, per Ni or Rh atom, are from rougher runs with fewer k-points, on the structure relaxed from parallel spins. With the two compared states relaxed and with the full k-points, the best other state lies 27 meV per Ni or Rh atom higher. The list leaves out further states, from +52 up.", "The ground state leaves out spin–orbit coupling, which is strong on Rh, and can change or remove the moments, and with them the order and any gap."]}}